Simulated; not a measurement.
{"material": "amorphous SiO₂/largely crystalline HfO₂ with an oxide layer of 50% Po and 50% Th", "family": "dipole layers between amorphous silica and largely crystalline hafnia", "design": {"dopant": "Th", "codopant": "Po", "share": 50}, "added_cations_1e14_per_cm2": {"Po": 3.63, "Th": 3.63}, "method": "Learned potentials made this structure. NEP89 quenched the two films, and PET-MAD relaxed them, and then, with every mass set to 25 u, melted the middle of the stack at 5000 K, held it at 3200 K for 4.5 ps, cooled it to 1400 K in 9 ps and then to 100 K, and relaxed it. r²SCAN at 500 eV (PAW, Γ point, dipole correction) then relaxed it for up to 12 steps, towards 0.12 eV/Å. Atoms tagged 0 stayed where the potentials put them, and those tagged 2 moved as one body. The undoped stacks' and crystalline oxides' values were calculated beforehand in the DFT code, with the same PAW files. A threshold shift is the vacuum step of a blank, which is the same stack with a layer of HfO₂, less this stack's.", "check_against_measurements": "This method missed its check: for six elements, differences between mean shifts were 0.32 V off, where 0.25 was allowed and predicting no change gives 0.44. That supports a large change's direction, and not its size. The other quantities are unchecked. No measured shift was compared for Po. No measured shift was compared for Th.", "limits": "There is no silicon channel, gate metal or fixed charge, and the layer was put at the interface by hand. The potentials have no explicit long-range electrostatics. PET-MAD's energies favour large dipoles more than r²SCAN's do, so it probably exaggerates differences between layers. The slab's free faces can set its gap. The melt's height is fixed by an assumed volume for each oxide, which the added thickness mostly repeats.", "note": "This is one small glass. Its step scatters from glass to glass by 0.6 to 1.2 V, depending on the layer, so only the mean of many is a prediction. A state's shares are as the DFT code divides it among the atoms, and another division would give other shares.", "zero_of_the_shifts": "The blank only adds HfO₂ to HfO₂, which should shift nothing, yet its vacuum step lies 0.26 ± 0.05 V from that of the stack with no layer, for an unknown cause. So the zero of these shifts is unsure by about that much, and those from the blank were mostly more negative than the measured ones.", "threshold_shift_of_all_cells_V": {"mean": -0.834, "standard_error": 0.07, "cells": 127, "mean_from_the_stack_with_no_layer": -0.569}, "r2SCAN": {"vacuum_step_hafnia_less_silica_eV": -0.847, "slab_gap_eV": 3.832, "highest_filled_state_shares": {"O": 0.94, "Si": 0.01, "Hf": 0.02, "Po": 0.01, "Th": 0.02}, "lowest_empty_state_shares": {"O": 0.45, "Si": 0.04, "Hf": 0.0, "Po": 0.47, "Th": 0.04}, "threshold_shift_V": -0.761, "largest_force_left_eV_per_angstrom": 0.085, "dopants": {"Po": {"effective_coordination_number": 3.89, "oxygen_bond_angstrom": 2.086, "share_of_its_oxygens_on_Si": 0.38, "share_of_its_oxygens_on_Hf": 0.19}, "Th": {"effective_coordination_number": 5.32, "oxygen_bond_angstrom": 2.336, "share_of_its_oxygens_on_Si": 0.47, "share_of_its_oxygens_on_Hf": 0.26}}, "Si_O_Si_bridges": 40, "oxygens_on_one_Si": 16, "O_O_bonds": 0}, "structure_from_the_learned_potentials": {"cell_angstrom": [10.5, 10.5, 30.0], "elements": "O O O Si O Si O Si O O O Si Si O Si O Si O O Si O O O Si Si O O O Si Si O Si O Si O Si O Si O Si O O Si O Si O O O O Si O O O O O O O O O O Si O Si O Si O O O O O Si O Hf Hf O Hf O O O O O O Hf O Hf Hf O Hf O Hf O O O O O Hf Hf Hf O O Hf O Hf O O O O Hf Hf O O O Hf O O O Hf O O Hf O O O Hf O O O O O O Hf O Hf O O O Hf O O Hf O O Hf O O O O Po Th Th O Th O O O O O Po O O O O Th O O O Po Po", "tags": "111010011010001111101001000000111001010101100100101101010011110010001110222112122122121111221112111212121121212122121122212221212111212212121221111111111111111111111111", "positions_angstrom": [[2.291, 6.014, 10.073], [9.853, 10.393, 11.982], [4.694, 0.547, 10.064], [3.048, 6.274, 8.65], [5.516, 5.477, 9.816], [3.704, 4.766, 6.185], [3.866, 1.414, 7.695], [3.513, 0.118, 11.067], [9.099, 7.813, 11.651], [5.513, 8.206, 5.57], [3.481, 7.062, 11.988], [8.765, 9.824, 6.503], [5.03, 0.634, 8.512], [2.208, 0.648, 5.746], [10.181, 8.938, 11.283], [3.046, 1.296, 12.093], [5.586, 6.999, 9.224], [4.179, 9.494, 12.012], [8.427, 1.465, 10.086], [8.962, 6.721, 6.694], [1.158, 8.231, 11.495], [8.94, 5.704, 7.974], [10.147, 10.12, 5.658], [5.649, 6.852, 14.445], [7.987, 1.631, 8.489], [7.657, 6.452, 5.723], [0.04, 3.918, 9.131], [5.44, 9.821, 7.62], [5.764, 9.775, 6.013], [8.961, 4.293, 8.77], [4.637, 5.564, 14.524], [3.699, 8.082, 16.365], [0.876, 1.496, 9.21], [3.611, 1.467, 6.095], [2.461, 5.691, 5.582], [1.939, 6.788, 11.471], [8.666, 0.412, 7.692], [3.886, 1.486, 17.137], [1.766, 6.825, 7.829], [0.999, 10.383, 9.237], [6.324, 6.992, 7.767], [8.258, 4.557, 10.196], [3.05, 2.983, 12.143], [6.371, 1.542, 8.562], [6.106, 6.777, 6.162], [4.702, 2.126, 19.866], [8.414, 3.063, 7.84], [5.112, 5.533, 5.759], [4.639, 3.362, 12.162], [1.471, 6.856, 6.22], [5.824, 7.963, 10.516], [10.26, 9.485, 9.753], [4.819, 0.511, 5.418], [2.623, 3.598, 13.573], [8.879, 8.308, 7.099], [1.024, 5.868, 12.448], [3.632, 4.993, 7.805], [3.628, 3.132, 5.772], [5.791, 7.584, 13.005], [2.333, 10.106, 10.118], [4.805, 7.996, 11.826], [5.045, 7.981, 15.422], [1.202, 9.896, 6.165], [1.726, 8.403, 5.685], [9.201, 1.358, 11.567], [1.096, 9.805, 7.769], [4.09, 7.516, 8.848], [7.354, 10.024, 5.686], [10.412, 2.456, 11.422], [2.22, 3.324, 10.76], [0.784, 2.853, 10.119], [10.402, 6.494, 5.952], [4.156, 9.35, 24.148], [9.413, 9.345, 24.16], [5.302, 0.597, 24.582], [2.911, 9.199, 20.459], [9.396, 4.123, 20.166], [0.376, 2.345, 22.763], [8.754, 10.179, 14.854], [5.628, 5.849, 22.763], [5.299, 4.1, 24.577], [4.096, 7.378, 20.538], [4.152, 5.846, 24.147], [8.158, 2.345, 22.577], [5.936, 0.645, 19.183], [1.494, 0.597, 23.045], [10.465, 0.518, 16.83], [0.263, 7.55, 19.277], [0.909, 2.541, 19.075], [8.166, 5.845, 20.364], [0.379, 9.347, 22.765], [8.154, 5.849, 22.576], [3.094, 9.614, 16.219], [9.76, 4.352, 14.333], [9.402, 6.093, 18.548], [1.488, 7.596, 23.041], [5.71, 3.934, 18.865], [2.725, 2.398, 20.191], [6.91, 4.832, 12.493], [2.862, 0.602, 24.521], [0.594, 0.446, 18.662], [0.056, 7.591, 24.575], [2.789, 5.799, 20.449], [5.298, 7.597, 24.578], [4.427, 3.062, 17.258], [1.676, 9.144, 18.88], [8.117, 0.597, 24.538], [5.628, 7.818, 19.31], [4.153, 2.346, 24.15], [1.82, 4.064, 20.995], [2.901, 5.843, 22.558], [7.136, 2.366, 18.882], [1.49, 4.095, 23.043], [2.907, 9.358, 22.56], [1.142, 4.431, 16.605], [5.634, 9.35, 22.768], [8.373, 2.43, 20.483], [6.917, 4.085, 20.879], [2.859, 4.098, 24.516], [9.41, 2.343, 24.16], [0.374, 5.844, 22.76], [9.239, 3.368, 17.156], [8.113, 7.598, 24.533], [6.744, 4.098, 23.059], [0.055, 4.094, 24.577], [4.689, 9.744, 19.912], [2.906, 2.345, 22.559], [0.996, 1.405, 14.454], [2.859, 7.599, 24.51], [1.961, 0.582, 20.809], [8.412, 9.399, 20.386], [6.533, 5.935, 19.116], [9.408, 5.843, 24.159], [7.187, 6.363, 14.675], [8.112, 4.096, 24.533], [8.162, 9.355, 22.577], [0.193, 4.281, 18.361], [0.06, 0.594, 24.58], [9.546, 0.787, 20.105], [6.748, 0.598, 23.062], [6.968, 7.69, 20.945], [5.633, 2.347, 22.769], [6.743, 7.598, 23.06], [3.964, 4.518, 19.574], [4.282, 7.792, 17.84], [1.458, 5.884, 18.941], [7.115, 0.593, 20.948], [9.955, 8.914, 15.781], [5.093, 3.519, 15.014], [8.931, 5.989, 12.884], [8.364, 1.836, 12.837], [9.431, 1.911, 14.921], [7.022, 9.334, 18.91], [9.426, 7.545, 20.733], [3.592, 1.607, 15.505], [9.91, 6.996, 14.684], [7.36, 3.297, 15.122], [2.482, 0.035, 14.423], [2.562, 7.044, 15.868], [1.591, 7.588, 20.936], [0.959, 9.132, 14.473], [2.725, 1.188, 18.232], [1.534, 5.394, 14.759], [6.198, 4.638, 16.94], [5.227, 0.612, 17.348], [9.71, 9.202, 18.772], [8.139, 4.922, 16.227], [6.321, 3.893, 10.881]]}, "structure_after_r2SCAN": {"cell_angstrom": [10.5, 10.5, 30.0], "elements": "O O O Si O Si O Si O O O Si Si O Si O Si O O Si O O O Si Si O O O Si Si O Si O Si O Si O Si O Si O O Si O Si O O O O Si O O O O O O O O O O Si O Si O Si O O O O O Si O Hf Hf O Hf O O O O O O Hf O Hf Hf O Hf O Hf O O O O O Hf Hf Hf O O Hf O Hf O O O O Hf Hf O O O Hf O O O Hf O O Hf O O O Hf O O O O O O Hf O Hf O O O Hf O O Hf O O Hf O O O O Po Th Th O Th O O O O O Po O O O O Th O O O Po Po", "tags": "111010011010001111101001000000111001010101100100101101010011110010001110222112122122121111221112111212121121212122121122212221212111212212121221111111111111111111111111", "positions_angstrom": [[2.286, 6.0, 10.065], [9.941, 10.404, 11.921], [4.688, 0.543, 10.061], [3.048, 6.274, 8.65], [5.486, 5.459, 9.808], [3.704, 4.766, 6.185], [3.866, 1.414, 7.695], [3.523, 0.036, 11.046], [9.075, 7.821, 11.698], [5.513, 8.206, 5.57], [3.493, 7.02, 11.966], [8.765, 9.824, 6.503], [5.03, 0.634, 8.512], [2.208, 0.648, 5.746], [10.194, 8.891, 11.306], [2.981, 1.19, 12.057], [5.582, 6.978, 9.214], [4.229, 9.439, 11.998], [8.423, 1.446, 10.067], [8.962, 6.721, 6.694], [1.175, 8.196, 11.551], [8.94, 5.704, 7.974], [10.147, 10.12, 5.658], [5.469, 6.679, 14.368], [7.987, 1.631, 8.489], [7.657, 6.452, 5.723], [0.04, 3.918, 9.131], [5.44, 9.821, 7.62], [5.764, 9.775, 6.013], [8.961, 4.293, 8.77], [4.535, 5.348, 14.426], [3.384, 7.85, 16.18], [0.813, 1.423, 9.291], [3.611, 1.467, 6.095], [2.461, 5.691, 5.582], [1.94, 6.742, 11.483], [8.666, 0.412, 7.692], [3.648, 1.079, 16.962], [1.766, 6.825, 7.829], [0.992, 10.312, 9.259], [6.324, 6.992, 7.767], [8.202, 4.519, 10.172], [3.002, 2.866, 12.09], [6.371, 1.542, 8.562], [6.106, 6.777, 6.162], [4.486, 1.678, 19.72], [8.414, 3.063, 7.84], [5.112, 5.533, 5.759], [4.587, 3.224, 12.057], [1.471, 6.856, 6.22], [5.85, 7.941, 10.494], [10.283, 9.358, 9.749], [4.819, 0.511, 5.418], [2.566, 3.424, 13.536], [8.879, 8.308, 7.099], [1.012, 5.796, 12.418], [3.632, 4.993, 7.805], [3.628, 3.132, 5.772], [5.828, 7.389, 12.931], [2.36, 10.008, 10.083], [4.831, 7.933, 11.802], [4.64, 7.85, 15.112], [1.202, 9.896, 6.165], [1.726, 8.403, 5.685], [9.188, 1.327, 11.538], [1.096, 9.805, 7.769], [4.09, 7.516, 8.848], [7.354, 10.024, 5.686], [10.332, 2.501, 11.435], [2.182, 3.269, 10.733], [0.731, 2.826, 10.126], [10.402, 6.494, 5.952], [3.906, 8.924, 23.959], [9.162, 8.919, 23.971], [5.052, 0.17, 24.393], [2.683, 8.771, 20.276], [9.134, 3.703, 20.002], [0.126, 1.918, 22.574], [8.398, 9.933, 14.826], [5.378, 5.422, 22.574], [5.048, 3.673, 24.388], [3.837, 6.939, 20.281], [3.902, 5.42, 23.958], [7.908, 1.919, 22.388], [5.694, 0.21, 18.986], [1.243, 0.17, 22.856], [10.226, 0.173, 16.733], [0.027, 7.134, 19.106], [0.655, 2.117, 18.925], [7.92, 5.427, 20.186], [0.129, 8.92, 22.576], [7.904, 5.422, 22.387], [2.707, 9.358, 16.08], [9.477, 4.228, 14.258], [9.15, 5.682, 18.371], [1.238, 7.169, 22.852], [5.475, 3.5, 18.723], [2.511, 2.002, 20.024], [6.796, 4.741, 12.448], [2.612, 0.175, 24.331], [0.385, 0.041, 18.571], [-0.195, 7.165, 24.386], [2.542, 5.363, 20.269], [5.048, 7.171, 24.389], [4.223, 2.638, 17.14], [1.458, 8.71, 18.693], [7.866, 0.171, 24.349], [5.394, 7.41, 19.102], [3.903, 1.92, 23.96], [1.545, 3.647, 20.807], [2.651, 5.417, 22.369], [6.898, 1.928, 18.687], [1.24, 3.668, 22.853], [2.657, 8.931, 22.371], [0.923, 4.009, 16.483], [5.383, 8.923, 22.579], [8.121, 1.998, 20.302], [6.655, 3.654, 20.688], [2.609, 3.672, 24.327], [9.16, 1.916, 23.97], [0.123, 5.418, 22.57], [8.971, 3.049, 17.021], [7.863, 7.171, 24.344], [6.494, 3.671, 22.87], [-0.195, 3.667, 24.388], [4.469, 9.311, 19.75], [2.656, 1.918, 22.37], [0.761, 1.254, 14.39], [2.609, 7.172, 24.321], [1.717, 0.154, 20.605], [8.158, 8.976, 20.216], [6.286, 5.522, 18.958], [9.158, 5.417, 23.97], [6.996, 6.278, 14.786], [7.862, 3.67, 24.344], [7.912, 8.928, 22.388], [-0.032, 3.861, 18.22], [-0.19, 0.168, 24.391], [9.31, 0.371, 19.976], [6.498, 0.172, 22.873], [6.721, 7.288, 20.753], [5.382, 1.921, 22.58], [6.493, 7.172, 22.871], [3.69, 4.03, 19.426], [4.117, 7.505, 17.58], [1.215, 5.474, 18.77], [6.869, 0.165, 20.756], [9.664, 8.717, 15.731], [4.851, 3.258, 14.932], [8.696, 5.98, 12.892], [8.254, 1.69, 12.768], [9.153, 1.641, 14.896], [6.805, 8.912, 18.706], [9.182, 7.116, 20.554], [3.375, 1.271, 15.335], [9.719, 6.771, 14.704], [7.123, 3.029, 14.968], [2.139, -0.189, 14.288], [2.247, 6.774, 15.78], [1.346, 7.166, 20.753], [0.574, 8.984, 14.346], [2.496, 0.815, 18.076], [1.226, 5.116, 14.677], [5.97, 4.258, 16.821], [4.968, 0.171, 17.157], [9.491, 8.807, 18.627], [7.902, 4.624, 16.109], [6.26, 3.843, 10.821]]}, "run_times": ["melt and quench of 2 cells with the learned potential PET-MAD, 64 runs (168 atoms): 4,283 to 6,099 s each on 4 vCPUs (AMD EPYC).", "r²SCAN relaxation, 128 runs (168 atoms): 510 to 3,477 s each on 16 vCPUs (AMD EPYC, Intel Xeon).", "HSE06 single point, 4 runs (168 atoms): 760 to 1,526 s each on 16 vCPUs (AMD EPYC, Intel Xeon)."]}